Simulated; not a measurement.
{"material": "amorphous Y₅₄Hf₃₄Ti₁₂ oxide", "nominal_atomic_percent": {"Hf": 12.45, "O": 63.37, "Ti": 4.4, "Y": 19.78}, "how_its_cells_were_made": "The learned potential PET-MAD-S 1.6 cooled 6 melts of about 101 atoms (starting temperature 4300 to 4400 K) at 94 to 290 K/ps, with its pressure corrected to DFT's, to 45% of their starting temperature, and then to 300 K in a few ps. VASP, in r²SCAN+rVV10 without spin, then relaxed each glass's atoms and volume at 0 K. Springs kept the hot anions from pairing. So fast a quench leaves more disorder than a real glass has, and the composition may really crystallise or unmix.", "cell": "Number 5 of 6. One cell's values scatter about the glass's.", "atoms_in_the_cell": {"Hf": 13, "O": 64, "Ti": 4, "Y": 20}, "structure": {"method": "A learned potential's quench, last relaxed in r²SCAN+rVV10 by our DFT code.", "cubic_cell_side_angstrom": 11.09, "positions_angstrom": {"Hf": [[9.55, 4.82, 0.93], [7.16, 8.46, 9.08], [1.75, 8.64, 2.49], [0.23, 0.29, 2.09], [0.93, 6.16, 4.53], [7.29, 7.0, 0.61], [4.06, 9.58, 7.72], [3.92, 1.4, 0.05], [3.92, 8.73, 4.67], [1.84, 1.57, 7.79], [1.28, 6.31, 0.54], [9.34, 8.15, 2.84], [5.77, 2.5, 3.48]], "O": [[8.8, 6.45, 1.97], [6.56, 6.53, 9.62], [1.56, 4.35, 3.79], [3.63, 2.55, 7.42], [1.63, 5.24, 6.3], [4.34, 1.73, 4.8], [1.42, 1.84, 2.74], [8.52, 8.57, 7.58], [10.91, 1.71, 8.35], [0.59, 4.3, 1.21], [0.31, 7.68, 5.65], [7.13, 1.07, 2.95], [2.43, 5.88, 10.08], [7.71, 5.03, 0.17], [9.5, 2.75, 5.56], [6.5, 4.36, 3.56], [10.54, 0.85, 0.43], [0.52, 8.3, 0.05], [2.35, 10.77, 7.42], [3.94, 3.67, 3.18], [2.71, 7.27, 3.82], [4.26, 9.74, 2.95], [10.58, 6.04, 10.73], [7.56, 1.9, 8.57], [1.51, 3.57, 8.7], [7.23, 6.41, 6.24], [7.74, 8.87, 1.94], [2.93, 5.49, 1.67], [8.72, 7.96, 10.36], [6.28, 4.25, 7.45], [5.12, 2.42, 9.96], [7.66, 10.43, 9.35], [5.53, 7.68, 4.43], [8.79, 8.2, 4.68], [7.38, 10.92, 6.36], [2.18, 1.05, 9.89], [0.42, 7.0, 2.6], [2.0, 9.9, 4.25], [1.97, 10.52, 1.54], [10.95, 9.67, 8.98], [5.16, 0.05, 8.45], [4.56, 5.31, 5.6], [5.67, 8.26, 7.65], [2.75, 7.94, 0.91], [6.82, 0.85, 0.27], [6.84, 2.37, 5.25], [9.41, 3.21, 10.7], [4.61, 1.37, 1.96], [9.87, 1.09, 3.15], [10.24, 5.24, 4.97], [4.16, 10.56, 11.03], [6.07, 8.66, 10.88], [9.08, 4.81, 7.6], [10.85, 9.5, 2.63], [10.21, 10.89, 6.07], [11.05, 7.01, 8.29], [2.74, 3.08, 0.33], [1.28, 2.35, 5.96], [4.2, 5.88, 8.33], [9.22, 3.53, 2.44], [4.79, 10.17, 5.84], [3.12, 8.51, 9.17], [2.94, 8.3, 6.49], [5.51, 6.54, 1.32]], "Ti": [[10.45, 8.0, 9.74], [5.57, 5.85, 7.0], [6.55, 0.8, 9.55], [2.41, 3.86, 2.05]], "Y": [[3.6, 3.95, 9.21], [5.56, 1.21, 6.59], [3.06, 3.62, 5.42], [9.36, 11.06, 8.05], [7.73, 4.17, 9.2], [7.83, 4.3, 5.47], [4.82, 5.83, 3.25], [0.49, 2.62, 10.47], [8.58, 1.73, 1.31], [2.12, 6.73, 7.89], [1.97, 9.9, 10.43], [3.16, 0.53, 3.38], [9.52, 6.89, 6.6], [5.88, 10.21, 1.44], [10.91, 3.75, 7.08], [4.35, 7.16, 10.55], [8.54, 0.88, 4.89], [0.85, 9.7, 6.12], [10.82, 3.08, 3.84], [6.97, 8.78, 5.81]]}}, "density": {"method": "The volume that VASP's r²SCAN+rVV10 gave after the learned potential's quench.", "known_error": "It was 4% from the measured density (root mean square) in 45 oxide glasses and dense films.", "g_per_cm3": 6.47}, "thermal_conductivity": {"method": "Calculated by the harmonic theory of Allen and Feldman, in r²SCAN+rVV10 without spin, by our plane-wave PAW DFT code. That relaxed the cell's atoms again at its volume, to 0.003 eV/Å, and found its force constants by perturbation theory, at 500 eV and Γ. They were interpolated to 4×4×4 wavevectors, with the long-ranged forces of the Born charges. A mode's diffusivity sums its couplings to the others by the heat flux, and we gave that sum's delta function a Gaussian's standard deviation of 1 meV, which is four spacings of the lower half of the modes. The modes have Bose–Einstein statistics, and the structure is frozen at every temperature. Anharmonicity, the long free paths of sound waves, any electrons' heat and a film's interfaces are left out.", "known_error": "It usually reads low, and it failed its check on films. For about 55 bulk oxide glasses at room temperature, it gave a median 0.8 of the measured value, and 0.65 to 1.1 for eight in ten. About a quarter of those were measured as diffusivities, which we multiplied by our own heat capacities. For 19 oxide and nitride films the median was 0.8 too, but that range was 0.5 to 1.6, and it predicted the changes between one laboratory's films no better than assuming none. In–Zn and In–Ga–Zn oxides read 0.45 to 0.75, and no oxide of Hf or Zr could be checked. Other temperatures are nearly unchecked, and the cold values can be much lower still, as Si₃N₄'s was at 100 K.", "at_300_k_w_per_m_k": 0.825, "along_x_y_and_z_at_300_k_w_per_m_k": [0.86, 0.809, 0.806], "by_temperature_w_per_m_k": {"100 K": 0.416, "150 K": 0.574, "200 K": 0.688, "250 K": 0.768, "300 K": 0.825, "400 K": 0.894, "500 K": 0.933, "600 K": 0.955}}, "dielectric_response": {"method": "Perturbation theory in r²SCAN+rVV10 by our DFT code, on a shifted 2×2×2 mesh, with the ions' part from the harmonic modes at Γ. One soft mode can dominate that part in a cell.", "known_error": "These weren't themselves checked against measurements. In 356 oxide cells both constants were a median 2% above those of a method in VASP, whose static constant erred by about 25% against measured oxides. That one was 1.6 to 1.8 times too high for five of nine films with much La or Zr, and only 0.4 to 0.6 of the four highest measured constants, those of Nb₂O₅, SrTa₂O₆, LaLuO₃ and a bismuth borate.", "electronic_dielectric_constant": 4.1, "static_dielectric_constant": 18.8, "mean_born_charges_e": {"Hf": 4.65, "O": -2.43, "Ti": 4.49, "Y": 3.85}}, "notes_on_the_results": {"remarks": ["2 of the 6 melts showed Bragg peaks at first, and ended amorphous only when cooled again, faster."]}, "run_times": ["r²SCAN+rVV10 relaxation, perturbation theory with a field and Allen–Feldman sums in our DFT code (101 atoms): 622 s on 16 vCPUs (AMD EPYC)."]}